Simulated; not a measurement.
{"formula": "BaZnOS", "space_group": "Cmcm", "property": "vacancy", "of": {"defect": "Ba vacancy", "charge": 0}, "method": {"name": "r²SCAN supercell, relaxed in a fixed cell", "program": "dft", "known_error": "In 25 pure metals the vacancy's energy was 0.3 eV from the measured one on average and up to 1.1 eV off, and five vacancies other than O's in compounds with a gap were 0.2 to 1.1 eV too low; no alloy or metallic compound was checked, and of magnetic compounds only two oxides, whose O vacancies were 0.3 and 0.9 eV too high."}, "notes": ["It is in a supercell of 64 atoms that repeats every 10.0 Å.", "In the compound the chemical potential of Ba is at most its element's, and wherever it is lower, the vacancy costs less by as much.", "Only the neutral defect was calculated, though in a crystal with a gap a charged one may cost less.", "The remaining notes are on the crystal's structure and ground state.", "The gap in r²SCAN is typically 20 to 30% too narrow, by our tests."], "caution": "Some of these results are doubtful; see the notes after them.", "structure": {"cell": {"a": 3.954, "b": 12.904, "c": 6.124}, "sites": [["Ba", "4c", 0, 0.3926, 0.25], ["Zn", "4c", 0, 0.0971, 0.25], ["O", "4a", 0, 0, 0], ["S", "4c", 0, 0.6918, 0.25]], "relaxed_in": "r²SCAN", "starting_structure": "a measured one from the Crystallography Open Database"}, "values": {"formation_energy_with_its_atom_put_in_its_element_eV": 7.18, "the_same_with_no_atom_moved_eV": 8.27, "element_as": "bcc Ba (space group Im-3m)", "change_of_net_moment_muB": 0.0}, "ground_state": {"method": "r²SCAN", "program": "dft", "energy_above_hull_meV_per_atom": 0, "magnetic_order": "none"}, "notes_on_the_results": {"notes": ["Relaxing moves the nearest atoms: 4 O by 0.23 Å outwards; 4 S by 0.01 Å outwards on average; 2 Zn by 0.16 Å inwards.", "The crystal's gap in r²SCAN is 2.69 eV, and the vacancy leaves 2.0 holes in the valence band or near it. Electrons or holes crowd the band of so small a cell, and an estimate of that, 0.46 eV, has been taken off the energy. Even so, the vacancy's energy can lie 0.5 eV from a lone one's.", "Many real oxides, nitrides and halides trap a hole on one or two anions beside a cation's vacancy, and a functional without exact exchange tends to spread it. So such a vacancy's empty levels may lie much deeper in the gap, and nothing here shows that it is a shallow acceptor.", "A learned potential (PET-OMat) gave DFT its first guess, and found no other low minimum by pushing the atoms around this vacancy. Four further starting structures for DFT had a new bond between two of the vacancy's anions. Those gave no clearly lower form. Also relaxed: the same site from a starting structure with bonded anions, 0.69 eV higher (its largest move is S's 1.38 Å and its shortest new contact is S–S at 2.13 Å); the same site from a starting structure with bonded anions, 1.10 eV higher (its largest move is S's 2.15 Å and its shortest new contact is O–S at 1.73 Å); the same site from a starting structure with bonded anions, 2.62 eV higher (its largest move is O's 0.76 Å and its shortest new contact is O–O at 1.55 Å). A hybrid might put the form with bonded anions lowest, since a functional without exact exchange favours holes that are spread out. HSE with 34.5% exact exchange and spin–orbit coupling puts the Te–Te pair of CdTe's Cd vacancy 0.52 eV under the tetrahedral form (Kavanagh et al., arXiv:2103.00984)."]}, "run_times": {"this_property": ["The learned potential PET-OMat, relaxations of a supercell with a vacancy (63 atoms, 1 defect position): 39 s on 16 vCPUs (AMD EPYC).", "r²SCAN relaxation in a fixed cell, 6 runs (8 k-points): from 22 s (64 atoms, 4 steps) to 55 s (63 atoms, 11 steps) on 16 vCPUs (AMD EPYC), summing to 4.0 min.", "r²SCAN single point, 11 runs (63 atoms): from 23 s (16 k-points) to 54 s (8 k-points, spin-polarised) on 16 vCPUs, summing to 7.5 min.", "r²SCAN single point, 3 runs: from 10 s (8 atoms, 64 k-points) to 53 s (63 atoms, 8 k-points) on 4 vCPUs (AMD EPYC), summing to 79 s.", "Together these used 3.3 vCPU-hours.", "Its runs, timed or not, include those on the perfect crystal, but not any shared ones behind its element's energy."]}}